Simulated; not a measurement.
{"series": "A molecule breaks one of a surface atom's bonds (the etchant: Cl₂; the proton's relay: none; the surface: Si(100)-(2×1), with one Br on each dimer atom; the site: 1; the atom's end groups at first: Br; the kind of bond: one to the solid; the earlier steps' gas: Br₂)", "what_changes": "the number of earlier steps on that atom", "about": "These values are gathered from the members' own records, and the series may have further members that aren't given here. A pair of members is compared in the methods that have both. The methods disagree on it if two put it in opposite orders, each by more than any stated margin, and it's otherwise too close to tell if one is within that margin. Signs are counted likewise. A percentage is null where the mean size is within the margin. Agreement between methods doesn't show that they're right.", "quantities": [{"quantity": "the adsorption energy, in eV", "methods_and_checks": [{"for": ["0, (*Si)₂(*SiBr)SiBr, bond to *SiBr (a dimer bond)"], "about": "Plane-wave PAW DFT on slabs in VASP 6.6.1, with no zero-point terms. A learned potential proposed the structures, r²SCAN+rVV10 converged them, and any other method is a single point on those. Where 17 saddles from the same search were set against experiments, mostly for small molecules on silicon and metals, r²SCAN+rVV10's energy from the gas was off by 0.38 eV on average (70% of their mean size), and too low in 16. Against seven measured activation energies of eliminations from silanes, halodisilanes and germanes in the gas, r²SCAN+rVV10 with zero-point terms was off by 0.18 eV on average (8%), and missed our mark on the changes between like reactions (0.28 eV off, or about 100% of their mean size). On those molecules ωB97M-V (7%) and CCSD(T) (5%) met our marks. The highest step of one atom's removal didn't predict the measured activation energies of eight whole etches of Si and SiO₂, and missed our mark. Three of those, all by halogens or their atoms, had a stage for which no path to a stable product was found, and the other five were off by 0.8 eV on average (about 80%). These checks, and any counts of repeated searches, are from calculations in our DFT code, another code. The quickest 26 of 28 steps that were searched afresh in both codes had the same sort of outcome, though in one a search found only a part of the path. Their r²SCAN+rVV10 barriers and other energies differed by a mean 0.018 eV (under 2%), and by at most 0.05 eV but for two reaction energies (0.13 and 0.28 eV), whose searches probably found different products. The other 2 weren't compared. RPBE has no dispersion term, so can put a state that dispersion binds, as it does a large adsorbed molecule, far too high. The methods' agreement is therefore also counted without it. A value “on a cluster” is a hybrid's on the slab, corrected to the named method on a cluster that is cut from it, and so isn't independent of that hybrid's."}, {"for": ["1, (*Si)₂SiBr₂, bond to *Si (a back bond)"], "about": "Plane-wave PAW DFT on slabs in VASP 6.6.1, with no zero-point terms. A learned potential proposed the structures, r²SCAN+rVV10 converged them, and any other method is a single point on those. Where 17 saddles from the same search were set against experiments, mostly for small molecules on silicon and metals, r²SCAN+rVV10's energy from the gas was off by 0.38 eV on average (70% of their mean size), and too low in 16. Against seven measured activation energies of eliminations from silanes, halodisilanes and germanes in the gas, r²SCAN+rVV10 with zero-point terms was off by 0.18 eV on average (8%), and missed our mark on the changes between like reactions (0.28 eV off, or about 100% of their mean size). On those molecules ωB97M-V (7%) and CCSD(T) (5%) met our marks. The highest step of one atom's removal didn't predict the measured activation energies of eight whole etches of Si and SiO₂, and missed our mark. Three of those, all by halogens or their atoms, had a stage for which no path to a stable product was found, and the other five were off by 0.8 eV on average (about 80%). These checks, and any counts of repeated searches, are from calculations in our DFT code, another code. The quickest 26 of 28 steps that were searched afresh in both codes had the same sort of outcome, though in one a search found only a part of the path. Their r²SCAN+rVV10 barriers and other energies differed by a mean 0.018 eV (under 2%), and by at most 0.05 eV but for two reaction energies (0.13 and 0.28 eV), whose searches probably found different products. The other 2 weren't compared. RPBE has no dispersion term, so can put a state that dispersion binds, as it does a large adsorbed molecule, far too high. The methods' agreement is therefore also counted without it."}], "members": [{"member": "0, (*Si)₂(*SiBr)SiBr, bond to *SiBr (a dimer bond)", "note": "Its own record lists a doubt.", "r²SCAN+rVV10": -0.2, "HSE06-D3(BJ)": -0.21, "rev-vdW-DF2": -0.21, "RPBE": 0.11, "ωB97M-V on a cluster": -0.17}, {"member": "1, (*Si)₂SiBr₂, bond to *Si (a back bond)", "note": "Its own record lists a doubt. A search for the etchant's first reaction there has a record of its own. One of its site's halogens bridges two atoms. Its layer is crowded, and the value includes that strain or its relief.", "r²SCAN+rVV10": -0.32, "HSE06-D3(BJ)": -0.28, "rev-vdW-DF2": -0.34, "RPBE": 0.05}], "agreement": {"margin": 0.03, "all methods but RPBE and ωB97M-V on a cluster": {"on_each_member's_sign": {"agree": 2, "disagree": 0}, "on_each_pair's_order": {"agree": 1, "disagree": 0}}, "all methods": {"on_each_member's_sign": {"agree": 0, "disagree": 2}, "on_each_pair's_order": {"agree": 1, "disagree": 0}}, "HSE06-D3(BJ) against r²SCAN+rVV10": {"on_each_member's_sign": {"agree": 2, "disagree": 0}, "on_each_pair's_order": {"agree": 1, "disagree": 0}, "mean_difference": 0.015, "mean_absolute_difference_as_percent_of_the_mean_size": 9.6, "mean_absolute_difference_in_changes_between_members_as_percent_of_their_mean_size": 41.7}, "rev-vdW-DF2 against r²SCAN+rVV10": {"on_each_member's_sign": {"agree": 2, "disagree": 0}, "on_each_pair's_order": {"agree": 1, "disagree": 0}, "mean_difference": -0.015, "mean_absolute_difference_as_percent_of_the_mean_size": 5.8, "mean_absolute_difference_in_changes_between_members_as_percent_of_their_mean_size": 8.3}, "RPBE against r²SCAN+rVV10": {"on_each_member's_sign": {"agree": 0, "disagree": 2}, "on_each_pair's_order": {"agree": 1, "disagree": 0}, "mean_difference": 0.34, "mean_absolute_difference_as_percent_of_the_mean_size": 130.8, "mean_absolute_difference_in_changes_between_members_as_percent_of_their_mean_size": 50.0}}}, {"quantity": "the reaction energy, in eV", "methods_and_checks": [{"for": ["0, (*Si)₂(*SiBr)SiBr, bond to *SiBr (a dimer bond)"], "about": "Plane-wave PAW DFT on slabs in VASP 6.6.1, with no zero-point terms. A learned potential proposed the structures, r²SCAN+rVV10 converged them, and any other method is a single point on those. Where 17 saddles from the same search were set against experiments, mostly for small molecules on silicon and metals, r²SCAN+rVV10's energy from the gas was off by 0.38 eV on average (70% of their mean size), and too low in 16. Against seven measured activation energies of eliminations from silanes, halodisilanes and germanes in the gas, r²SCAN+rVV10 with zero-point terms was off by 0.18 eV on average (8%), and missed our mark on the changes between like reactions (0.28 eV off, or about 100% of their mean size). On those molecules ωB97M-V (7%) and CCSD(T) (5%) met our marks. The highest step of one atom's removal didn't predict the measured activation energies of eight whole etches of Si and SiO₂, and missed our mark. Three of those, all by halogens or their atoms, had a stage for which no path to a stable product was found, and the other five were off by 0.8 eV on average (about 80%). These checks, and any counts of repeated searches, are from calculations in our DFT code, another code. The quickest 26 of 28 steps that were searched afresh in both codes had the same sort of outcome, though in one a search found only a part of the path. Their r²SCAN+rVV10 barriers and other energies differed by a mean 0.018 eV (under 2%), and by at most 0.05 eV but for two reaction energies (0.13 and 0.28 eV), whose searches probably found different products. The other 2 weren't compared. RPBE has no dispersion term, so can put a state that dispersion binds, as it does a large adsorbed molecule, far too high. The methods' agreement is therefore also counted without it. A value “on a cluster” is a hybrid's on the slab, corrected to the named method on a cluster that is cut from it, and so isn't independent of that hybrid's."}, {"for": ["1, (*Si)₂SiBr₂, bond to *Si (a back bond)", "2, (*Si)SiBr₃, bond to *Si (a back bond)"], "about": "Plane-wave PAW DFT on slabs in VASP 6.6.1, with no zero-point terms. A learned potential proposed the structures, r²SCAN+rVV10 converged them, and any other method is a single point on those. Where 17 saddles from the same search were set against experiments, mostly for small molecules on silicon and metals, r²SCAN+rVV10's energy from the gas was off by 0.38 eV on average (70% of their mean size), and too low in 16. Against seven measured activation energies of eliminations from silanes, halodisilanes and germanes in the gas, r²SCAN+rVV10 with zero-point terms was off by 0.18 eV on average (8%), and missed our mark on the changes between like reactions (0.28 eV off, or about 100% of their mean size). On those molecules ωB97M-V (7%) and CCSD(T) (5%) met our marks. The highest step of one atom's removal didn't predict the measured activation energies of eight whole etches of Si and SiO₂, and missed our mark. Three of those, all by halogens or their atoms, had a stage for which no path to a stable product was found, and the other five were off by 0.8 eV on average (about 80%). These checks, and any counts of repeated searches, are from calculations in our DFT code, another code. The quickest 26 of 28 steps that were searched afresh in both codes had the same sort of outcome, though in one a search found only a part of the path. Their r²SCAN+rVV10 barriers and other energies differed by a mean 0.018 eV (under 2%), and by at most 0.05 eV but for two reaction energies (0.13 and 0.28 eV), whose searches probably found different products. The other 2 weren't compared. RPBE has no dispersion term, so can put a state that dispersion binds, as it does a large adsorbed molecule, far too high. The methods' agreement is therefore also counted without it."}], "members": [{"member": "0, (*Si)₂(*SiBr)SiBr, bond to *SiBr (a dimer bond)", "note": "Its own record lists a doubt.", "r²SCAN+rVV10": -0.93, "HSE06-D3(BJ)": -0.94, "rev-vdW-DF2": -0.95, "RPBE": 0.66, "ωB97M-V on a cluster": -1.05}, {"member": "1, (*Si)₂SiBr₂, bond to *Si (a back bond)", "note": "Its own record lists a doubt. A search for the etchant's first reaction there has a record of its own. One of its site's halogens bridges two atoms. Its layer is crowded, and the value includes that strain or its relief. It's to the lowest product found. The first search's product gives -1.83 eV in r²SCAN+rVV10.", "r²SCAN+rVV10": -2.47, "HSE06-D3(BJ)": -2.4, "rev-vdW-DF2": -2.26, "RPBE": -1.09}, {"member": "2, (*Si)SiBr₃, bond to *Si (a back bond)", "note": "Its own record lists a doubt. Earlier steps left its group in a pit, and the value includes the relief of any strain there. Its layer is crowded, and the value includes that strain or its relief.", "r²SCAN+rVV10": -5.45, "HSE06-D3(BJ)": -4.8, "rev-vdW-DF2": -4.8, "RPBE": -6.46}], "agreement": {"margin": 0.03, "all methods but RPBE and ωB97M-V on a cluster": {"on_each_member's_sign": {"agree": 3, "disagree": 0}, "on_each_pair's_order": {"agree": 3, "disagree": 0}}, "all methods": {"on_each_member's_sign": {"agree": 2, "disagree": 1}, "on_each_pair's_order": {"agree": 3, "disagree": 0}}, "HSE06-D3(BJ) against r²SCAN+rVV10": {"on_each_member's_sign": {"agree": 3, "disagree": 0}, "on_each_pair's_order": {"agree": 3, "disagree": 0}, "mean_difference": 0.237, "mean_absolute_difference_as_percent_of_the_mean_size": 8.2, "mean_absolute_difference_in_changes_between_members_as_percent_of_their_mean_size": 14.6}, "rev-vdW-DF2 against r²SCAN+rVV10": {"on_each_member's_sign": {"agree": 3, "disagree": 0}, "on_each_pair's_order": {"agree": 3, "disagree": 0}, "mean_difference": 0.28, "mean_absolute_difference_as_percent_of_the_mean_size": 9.9, "mean_absolute_difference_in_changes_between_members_as_percent_of_their_mean_size": 14.8}, "RPBE against r²SCAN+rVV10": {"on_each_member's_sign": {"agree": 2, "disagree": 1}, "on_each_pair's_order": {"agree": 3, "disagree": 0}, "mean_difference": 0.653, "mean_absolute_difference_as_percent_of_the_mean_size": 45.0, "mean_absolute_difference_in_changes_between_members_as_percent_of_their_mean_size": 57.5}}}]}